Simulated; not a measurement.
{"material": "amorphous Al₀.₈B₀.₂O₁.₅ on 4H-SiC", "family": "amorphous insulators on GaN and silicon carbide", "design": {"channel": "4H-SiC", "host": "Al", "guest": "B", "share": 0.2, "nitrogen": 0}, "what": "one periodic stack of amorphous Al₀.₈B₀.₂O₁.₅ and 4H-SiC(0001), with two interfaces", "formula": "Al37B9C120H24O81Si120", "method": "Quenched from the melt with the learned potential PET-MAD, and partly relaxed in r²SCAN with the channel's inner planes held. The barriers use this stack's line-up, HSE06 edges for the channel, and dielectric-dependent PBE0 edges for the vibrating glass. The channel is two mirrored halves, whose backs are capped with hydrogen and face each other across a gap.", "check_against_measurements": {"summary": "Barriers for holes were compared with 18 photoemission values from three groups, mostly of simple oxides on GaN. A change of insulator within one group's values was 0.63 eV off, against 1.03 eV for predicting no change, but among the metal oxides alone it was hardly better than predicting no change. Barriers for electrons failed the same check (1.6 eV off, no better than no change), and oxynitrides, the interface's own dipole and the other properties are unchecked.", "properties": {"barrier for holes": {"bar": "missed, with an error in a change of 0.63 eV, where 0.5 was allowed and predicting no change gives 1.03", "least_change_taken_as_resolved": "0.65 eV"}}, "failed": {"barrier for electrons": "an error in a change of 1.63 eV, against a bar of 0.50 and 1.60 for predicting no change"}}, "known_limit": "Against 12 measured cases on GaN and SiC, ten of this method's conduction edges were within about 0.8 eV, as often high as low. MgO's was about 3 eV too low, and that of an oxide of Al and Ti 1.5 eV too high. So a change in the barrier for electrons between insulators was no better than predicting none.", "caveats": ["By our own rule, a cell is partly crystallised if its cations' strongest Bragg peak is over half a perfect crystal's. Glassy ones have 0.15 to 0.4 of it, and some lie between.", "The hybrid's gaps of these glasses can miss those of real films by about 2 eV either way. Silica's is 9.9 eV against a measured 8.9 (Afanas'ev and Stesmans, 2000), and MgO's barriers on GaN are 2.3 eV for holes and 0.1 for electrons, against a measured 1.2 and 2.8 (Supardan and colleagues, 2019)."], "against_photoemission": "This very pair wasn't compared. In the check's Al₂O₃ on 4H-SiC, the insulator's conduction edge over the channel's valence edge is 0.82 eV below one group's measured value, and the barrier for holes is 0.71 eV above one group's measured value. This design may miss by another amount.", "quench_ps": 13.8, "partly_crystallised": false, "strongest_bragg_peak_of_the_cations": 0.244, "barriers_ev": {"electrons": 1.273, "holes": 3.271}, "r2scan_gap_at_one_k_point_ev": 2.431, "largest_force_left_ev_angstrom": 0.052, "structure_from_learned_potential": {"lattice_angstrom": [[9.228, 5.328, 0.0], [-9.228, 5.328, 0.0], [0.0, 0.0, 44.408]], "sites_fractional": [["Si", 0.0098, 0.5061, 0.6174], ["Si", 0.1701, 0.8372, 0.6187], ["Si", 0.9979, 0.003, 0.6176], ["Si", 0.1695, 0.3328, 0.6175], ["Si", 0.3376, 0.6697, 0.6176], ["Si", 0.3302, 0.1647, 0.6205], ["Si", 0.5099, 0.5051, 0.6178], ["Si", 0.6673, 0.8374, 0.6175], ["Si", 0.5028, 0.0003, 0.617], ["Si", 0.6766, 0.334, 0.6188], ["Si", 0.834, 0.6693, 0.6164], ["Si", 0.8337, 0.1655, 0.6146], ["C", 0.1708, 0.6709, 0.6033], ["C", 0.3354, 0.0034, 0.6042], ["C", 0.169, 0.1679, 0.6033], ["C", 0.338, 0.4999, 0.6044], ["C", 0.5007, 0.8334, 0.6023], ["C", 0.5034, 0.3324, 0.6061], ["C", 0.6692, 0.6707, 0.6025], ["C", 0.8332, 0.0002, 0.6015], ["C", 0.669, 0.1683, 0.6021], ["C", 0.8396, 0.5034, 0.6036], ["C", 0.0017, 0.8359, 0.6041], ["C", 0.0039, 0.3359, 0.6033], ["Si", 0.1673, 0.6678, 0.5607], ["Si", 0.3335, 0.0009, 0.5612], ["Si", 0.1674, 0.1669, 0.5609], ["Si", 0.3344, 0.4998, 0.561], ["Si", 0.5, 0.8332, 0.5605], ["Si", 0.5001, 0.3323, 0.5618], ["Si", 0.6668, 0.6676, 0.5603], ["Si", 0.833, 0.9995, 0.5599], ["Si", 0.6666, 0.1669, 0.5602], ["Si", 0.8346, 0.5004, 0.5608], ["Si", 0.0003, 0.8339, 0.561], ["Si", 0.0008, 0.3339, 0.5604], ["C", 0.1667, 0.5, 0.5463], ["C", 0.3333, 0.8333, 0.5463], ["C", 0.1667, 1.0, 0.5463], ["C", 0.3333, 0.3333, 0.5463], ["C", 0.5, 0.6667, 0.5463], ["C", 0.5, 0.1667, 0.5463], ["C", 0.6667, 0.5, 0.5463], ["C", 0.8333, 0.8333, 0.5463], ["C", 0.6667, 1.0, 0.5463], ["C", 0.8333, 0.3333, 0.5463], ["C", 0.0, 0.6667, 0.5463], ["C", 0.0, 0.1667, 0.5463], ["Si", 0.1667, 0.5, 0.5037], ["Si", 0.3333, 0.8333, 0.5037], ["Si", 0.1667, 1.0, 0.5037], ["Si", 0.3333, 0.3333, 0.5037], ["Si", 0.5, 0.6667, 0.5037], ["Si", 0.5, 0.1667, 0.5037], ["Si", 0.6667, 0.5, 0.5037], ["Si", 0.8333, 0.8333, 0.5037], ["Si", 0.6667, 1.0, 0.5037], ["Si", 0.8333, 0.3333, 0.5037], ["Si", 0.0, 0.6667, 0.5037], ["Si", 0.0, 0.1667, 0.5037], ["C", 0.1667, 0.6667, 0.4895], ["C", 0.3333, 0.0, 0.4895], ["C", 0.1667, 0.1667, 0.4895], ["C", 0.3333, 0.5, 0.4895], ["C", 0.5, 0.8333, 0.4895], ["C", 0.5, 0.3333, 0.4895], ["C", 0.6667, 0.6667, 0.4895], ["C", 0.8333, 0.0, 0.4895], ["C", 0.6667, 0.1667, 0.4895], ["C", 0.8333, 0.5, 0.4895], ["C", 0.0, 0.8333, 0.4895], ["C", 0.0, 0.3333, 0.4895], ["Si", 0.1667, 0.6667, 0.447], ["Si", 0.3333, 0.0, 0.447], ["Si", 0.1667, 0.1667, 0.447], ["Si", 0.3333, 0.5, 0.447], ["Si", 0.5, 0.8333, 0.447], ["Si", 0.5, 0.3333, 0.447], ["Si", 0.6667, 0.6667, 0.447], ["Si", 0.8333, 0.0, 0.447], ["Si", 0.6667, 0.1667, 0.447], ["Si", 0.8333, 0.5, 0.447], ["Si", 0.0, 0.8333, 0.447], ["Si", 0.0, 0.3333, 0.447], ["C", 1.0, 0.5, 0.4329], ["C", 0.1667, 0.8333, 0.4329], ["C", 0.0, 0.0, 0.4329], ["C", 0.1667, 0.3333, 0.4329], ["C", 0.3333, 0.6667, 0.4329], ["C", 0.3333, 0.1667, 0.4329], ["C", 0.5, 0.5, 0.4329], ["C", 0.6667, 0.8333, 0.4329], ["C", 0.5, 1.0, 0.4329], ["C", 0.6667, 0.3333, 0.4329], ["C", 0.8333, 0.6667, 0.4329], ["C", 0.8333, 0.1667, 0.4329], ["Si", 1.0, 0.5, 0.3903], ["Si", 0.1667, 0.8333, 0.3903], ["Si", 0.0, 0.0, 0.3903], ["Si", 0.1667, 0.3333, 0.3903], ["Si", 0.3333, 0.6667, 0.3903], ["Si", 0.3333, 0.1667, 0.3903], ["Si", 0.5, 0.5, 0.3903], ["Si", 0.6667, 0.8333, 0.3903], ["Si", 0.5, 1.0, 0.3903], ["Si", 0.6667, 0.3333, 0.3903], ["Si", 0.8333, 0.6667, 0.3903], ["Si", 0.8333, 0.1667, 0.3903], ["C", 0.1667, 0.6667, 0.3761], ["C", 0.3333, 0.0, 0.3761], ["C", 0.1667, 0.1667, 0.3761], ["C", 0.3333, 0.5, 0.3761], ["C", 0.5, 0.8333, 0.3761], ["C", 0.5, 0.3333, 0.3761], ["C", 0.6667, 0.6667, 0.3761], ["C", 0.8333, 0.0, 0.3761], ["C", 0.6667, 0.1667, 0.3761], ["C", 0.8333, 0.5, 0.3761], ["C", 0.0, 0.8333, 0.3761], ["C", 0.0, 0.3333, 0.3761], ["H", 0.1667, 0.6667, 0.352], ["H", 0.3333, 0.0, 0.352], ["H", 0.1667, 0.1667, 0.352], ["H", 0.3333, 0.5, 0.352], ["H", 0.5, 0.8333, 0.352], ["H", 0.5, 0.3333, 0.352], ["H", 0.6667, 0.6667, 0.352], ["H", 0.8333, 0.0, 0.352], ["H", 0.6667, 0.1667, 0.352], ["H", 0.8333, 0.5, 0.352], ["H", 0.0, 0.8333, 0.352], ["H", 0.0, 0.3333, 0.352], ["Si", 0.0025, 0.5083, 0.9998], ["Si", 0.168, 0.8398, 0.9999], ["Si", 0.9986, 0.0052, 0.0008], ["Si", 0.1611, 0.3356, 0.0005], ["Si", 0.3299, 0.6726, 0.0037], ["Si", 0.3293, 0.1681, 0.9995], ["Si", 0.4923, 0.5011, 0.9998], ["Si", 0.6645, 0.8366, 0.0011], ["Si", 0.5039, 0.0094, 0.9985], ["Si", 0.6686, 0.3489, 0.9979], ["Si", 0.8325, 0.6743, 0.9997], ["Si", 0.8316, 0.1758, 0.0], ["C", 0.1648, 0.6726, 0.0154], ["C", 0.3351, 0.0049, 0.0135], ["C", 0.1654, 0.1708, 0.0144], ["C", 0.3293, 0.5029, 0.0147], ["C", 0.4994, 0.8402, 0.0147], ["C", 0.4971, 0.3372, 0.0128], ["C", 0.6621, 0.6674, 0.0142], ["C", 0.8311, 0.0061, 0.0136], ["C", 0.6667, 0.1773, 0.013], ["C", 0.8356, 0.5078, 0.0136], ["C", 0.0003, 0.8389, 0.0139], ["C", 0.9974, 0.3388, 0.0144], ["Si", 0.1659, 0.6676, 0.0574], ["Si", 0.3339, 0.0008, 0.0563], ["Si", 0.1665, 0.1671, 0.0568], ["Si", 0.3329, 0.5001, 0.0571], ["Si", 0.5001, 0.8351, 0.057], ["Si", 0.4998, 0.3341, 0.0561], ["Si", 0.6656, 0.6661, 0.0567], ["Si", 0.833, 0.0013, 0.0566], ["Si", 0.6667, 0.169, 0.0561], ["Si", 0.8337, 0.501, 0.0563], ["Si", 0.0002, 0.8341, 0.0565], ["Si", 0.9992, 0.3341, 0.0568], ["C", 0.1667, 0.5, 0.0708], ["C", 0.3333, 0.8333, 0.0708], ["C", 0.1667, 1.0, 0.0708], ["C", 0.3333, 0.3333, 0.0708], ["C", 0.5, 0.6667, 0.0708], ["C", 0.5, 0.1667, 0.0708], ["C", 0.6667, 0.5, 0.0708], ["C", 0.8333, 0.8333, 0.0708], ["C", 0.6667, 1.0, 0.0708], ["C", 0.8333, 0.3333, 0.0708], ["C", 0.0, 0.6667, 0.0708], ["C", 0.0, 0.1667, 0.0708], ["Si", 0.1667, 0.5, 0.1134], ["Si", 0.3333, 0.8333, 0.1134], ["Si", 0.1667, 1.0, 0.1134], ["Si", 0.3333, 0.3333, 0.1134], ["Si", 0.5, 0.6667, 0.1134], ["Si", 0.5, 0.1667, 0.1134], ["Si", 0.6667, 0.5, 0.1134], ["Si", 0.8333, 0.8333, 0.1134], ["Si", 0.6667, 1.0, 0.1134], ["Si", 0.8333, 0.3333, 0.1134], ["Si", 0.0, 0.6667, 0.1134], ["Si", 0.0, 0.1667, 0.1134], ["C", 0.1667, 0.6667, 0.1276], ["C", 0.3333, 0.0, 0.1276], ["C", 0.1667, 0.1667, 0.1276], ["C", 0.3333, 0.5, 0.1276], ["C", 0.5, 0.8333, 0.1276], ["C", 0.5, 0.3333, 0.1276], ["C", 0.6667, 0.6667, 0.1276], ["C", 0.8333, 0.0, 0.1276], ["C", 0.6667, 0.1667, 0.1276], ["C", 0.8333, 0.5, 0.1276], ["C", 0.0, 0.8333, 0.1276], ["C", 0.0, 0.3333, 0.1276], ["Si", 0.1667, 0.6667, 0.1701], ["Si", 0.3333, 0.0, 0.1701], ["Si", 0.1667, 0.1667, 0.1701], ["Si", 0.3333, 0.5, 0.1701], ["Si", 0.5, 0.8333, 0.1701], ["Si", 0.5, 0.3333, 0.1701], ["Si", 0.6667, 0.6667, 0.1701], ["Si", 0.8333, 0.0, 0.1701], ["Si", 0.6667, 0.1667, 0.1701], ["Si", 0.8333, 0.5, 0.1701], ["Si", 0.0, 0.8333, 0.1701], ["Si", 0.0, 0.3333, 0.1701], ["C", 1.0, 0.5, 0.1841], ["C", 0.1667, 0.8333, 0.1841], ["C", 0.0, 0.0, 0.1841], ["C", 0.1667, 0.3333, 0.1841], ["C", 0.3333, 0.6667, 0.1841], ["C", 0.3333, 0.1667, 0.1841], ["C", 0.5, 0.5, 0.1841], ["C", 0.6667, 0.8333, 0.1841], ["C", 0.5, 1.0, 0.1841], ["C", 0.6667, 0.3333, 0.1841], ["C", 0.8333, 0.6667, 0.1841], ["C", 0.8333, 0.1667, 0.1841], ["Si", 1.0, 0.5, 0.2268], ["Si", 0.1667, 0.8333, 0.2268], ["Si", 0.0, 0.0, 0.2268], ["Si", 0.1667, 0.3333, 0.2268], ["Si", 0.3333, 0.6667, 0.2268], ["Si", 0.3333, 0.1667, 0.2268], ["Si", 0.5, 0.5, 0.2268], ["Si", 0.6667, 0.8333, 0.2268], ["Si", 0.5, 1.0, 0.2268], ["Si", 0.6667, 0.3333, 0.2268], ["Si", 0.8333, 0.6667, 0.2268], ["Si", 0.8333, 0.1667, 0.2268], ["C", 0.1667, 0.6667, 0.241], ["C", 0.3333, 0.0, 0.241], ["C", 0.1667, 0.1667, 0.241], ["C", 0.3333, 0.5, 0.241], ["C", 0.5, 0.8333, 0.241], ["C", 0.5, 0.3333, 0.241], ["C", 0.6667, 0.6667, 0.241], ["C", 0.8333, 0.0, 0.241], ["C", 0.6667, 0.1667, 0.241], ["C", 0.8333, 0.5, 0.241], ["C", 0.0, 0.8333, 0.241], ["C", 0.0, 0.3333, 0.241], ["H", 0.1667, 0.6667, 0.2651], ["H", 0.3333, 0.0, 0.2651], ["H", 0.1667, 0.1667, 0.2651], ["H", 0.3333, 0.5, 0.2651], ["H", 0.5, 0.8333, 0.2651], ["H", 0.5, 0.3333, 0.2651], ["H", 0.6667, 0.6667, 0.2651], ["H", 0.8333, 0.0, 0.2651], ["H", 0.6667, 0.1667, 0.2651], ["H", 0.8333, 0.5, 0.2651], ["H", 0.0, 0.8333, 0.2651], ["H", 0.0, 0.3333, 0.2651], ["Al", 0.8184, 0.1738, 0.723], ["O", 0.432, 0.314, 0.709], ["B", 0.2711, 0.8484, 0.89], ["O", 0.6991, 0.786, 0.7982], ["B", 0.5074, 0.0648, 0.7172], ["O", 0.1091, 0.6465, 0.8212], ["O", 0.207, 0.4374, 0.8093], ["O", 0.6935, 0.0059, 0.9082], ["O", 0.4854, 0.6954, 0.9132], ["O", 0.3569, 0.9907, 0.9053], ["O", 0.097, 0.9828, 0.9191], ["O", 0.9908, 0.0209, 0.6532], ["Al", 0.8759, 0.1385, 0.8315], ["O", 0.4122, 0.2403, 0.9092], ["O", 0.5114, 0.5718, 0.746], ["Al", 0.2814, 0.0709, 0.929], ["Al", 0.3628, 0.6, 0.731], ["Al", 0.6881, 0.1784, 0.7778], ["O", 0.1591, 0.3258, 0.6556], ["Al", 0.9453, 0.7608, 0.8869], ["O", 0.1732, 0.8461, 0.655], ["O", 0.2109, 0.3147, 0.7647], ["O", 0.1329, 0.8207, 0.8763], ["O", 0.8213, 0.8323, 0.895], ["O", 0.6952, 0.4593, 0.7506], ["Al", 0.6013, 0.8095, 0.8291], ["O", 0.0267, 0.5043, 0.6558], ["Al", 0.7435, 0.5398, 0.9382], ["O", 0.2262, 0.5435, 0.7618], ["O", 0.6755, 0.3833, 0.9617], ["O", 0.7966, 0.0879, 0.7612], ["O", 0.9077, 0.7468, 0.8471], ["Al", 0.6342, 0.6979, 0.8938], ["Al", 0.8646, 0.3899, 0.6768], ["O", 0.9912, 0.3777, 0.9077], ["O", 0.7336, 0.559, 0.8004], ["Al", 0.0928, 0.7895, 0.834], ["O", 0.0146, 0.0812, 0.7537], ["O", 0.0283, 0.5243, 0.9628], ["O", 0.227, 0.6524, 0.7129], ["Al", 0.9664, 0.9802, 0.7175], ["O", 0.6678, 0.8517, 0.654], ["O", 0.247, 0.7255, 0.9099], ["O", 0.304, 0.1544, 0.6583], ["Al", 0.0023, 0.2801, 0.9397], ["O", 0.2303, 0.5392, 0.864], ["O", 0.0413, 0.8654, 0.7072], ["Al", 0.8393, 0.7397, 0.8095], ["O", 0.2409, 0.1058, 0.7688], ["O", 0.6066, 0.5356, 0.9125], ["O", 0.3761, 0.0134, 0.7055], ["Al", 0.6892, 0.2856, 0.833], ["O", 0.1448, 0.3292, 0.9643], ["Al", 0.3734, 0.6901, 0.883], ["O", 0.6462, 0.8228, 0.9648], ["O", 0.8795, 0.5861, 0.909], ["Al", 0.9897, 0.1664, 0.6746], ["O", 0.3278, 0.6587, 0.6536], ["Al", 0.883, 0.6907, 0.7176], ["Al", 0.8438, 0.406, 0.8958], ["Al", 0.4497, 0.904, 0.7677], ["O", 0.9738, 0.116, 0.92], ["O", 0.9549, 0.0988, 0.8021], ["O", 0.2988, 0.4705, 0.7007], ["O", 0.5411, 0.6939, 0.8609], ["Al", 0.4298, 0.9574, 0.8325], ["O", 0.4694, 0.5075, 0.9615], ["Al", 0.1951, 0.9388, 0.784], ["O", 0.8257, 0.6807, 0.9634], ["O", 0.5336, 0.1393, 0.8523], ["O", 0.9604, 0.5997, 0.7492], ["O", 0.7117, 0.342, 0.6547], ["Al", 0.1477, 0.6543, 0.7476], ["O", 0.6344, 0.3094, 0.795], ["Al", 0.4169, 0.4001, 0.9221], ["B", 0.1662, 0.1715, 0.7631], ["B", 0.2113, 0.4271, 0.7797], ["O", 0.318, 0.1613, 0.9631], ["O", 0.8451, 0.4906, 0.7067], ["O", 0.7442, 0.9704, 0.848], ["B", 0.6862, 0.4458, 0.7827], ["O", 0.8415, 0.0343, 0.7023], ["O", 0.8315, 0.1572, 0.6521], ["Al", 0.6694, 0.0035, 0.6706], ["O", 0.5215, 0.0023, 0.6527], ["Al", 0.6473, 0.7509, 0.7576], ["O", 0.2573, 0.8302, 0.7646], ["O", 0.3721, 0.8467, 0.8672], ["Al", 0.5633, 0.4653, 0.7244], ["O", 0.8097, 0.6582, 0.6535], ["O", 0.6922, 0.6027, 0.6992], ["O", 0.1195, 0.1505, 0.7012], ["Al", 0.2012, 0.5416, 0.6791], ["O", 0.5434, 0.5216, 0.655], ["O", 0.547, 0.0137, 0.7996], ["Al", 0.5097, 0.1646, 0.8911], ["O", 0.2595, 0.3839, 0.9071], ["O", 0.9485, 0.305, 0.6976], ["Al", 0.6727, 0.1033, 0.9363], ["Al", 0.1783, 0.6824, 0.9467], ["O", 0.3277, 0.6738, 0.9656], ["O", 0.2663, 0.9467, 0.821], ["Al", 0.1244, 0.3672, 0.8821], ["Al", 0.8372, 0.0207, 0.8875], ["O", 0.0178, 0.8332, 0.7968], ["B", 0.6787, 0.5939, 0.6681], ["O", 0.4196, 0.7644, 0.8177], ["O", 0.993, 0.008, 0.9644], ["O", 0.6792, 0.2465, 0.9115], ["B", 0.9157, 0.0877, 0.7736], ["O", 0.7969, 0.2278, 0.814], ["O", 0.8176, 0.8015, 0.7393], ["O", 0.8145, 0.318, 0.7478], ["O", 0.1791, 0.8332, 0.963], ["O", 0.5301, 0.078, 0.7489], ["Al", 0.2885, 0.298, 0.6878], ["Al", 0.487, 0.6832, 0.9512], ["B", 0.8383, 0.4565, 0.7381], ["O", 0.6413, 0.0942, 0.7036], ["O", 0.5267, 0.0239, 0.9619], ["O", 0.8337, 0.1927, 0.9616], ["O", 0.9801, 0.198, 0.8649], ["Al", 0.2398, 0.6015, 0.8256], ["Al", 0.2258, 0.979, 0.6825], ["O", 0.5042, 0.7931, 0.749], ["B", 0.02, 0.0316, 0.9347], ["O", 0.7897, 0.405, 0.86]]}, "structure_after_r2scan": {"lattice_angstrom": [[9.228, 5.328, 0.0], [-9.228, 5.328, 0.0], [0.0, 0.0, 44.408]], "sites_fractional": [["Si", 0.0076, 0.5021, 0.6175], ["Si", 0.1688, 0.8323, 0.6176], ["Si", 0.9974, 0.0003, 0.617], ["Si", 0.1657, 0.3304, 0.6169], ["Si", 0.3356, 0.665, 0.6177], ["Si", 0.3298, 0.1614, 0.6199], ["Si", 0.5056, 0.4993, 0.6164], ["Si", 0.6654, 0.833, 0.6168], ["Si", 0.5008, 0.9973, 0.616], ["Si", 0.6767, 0.3314, 0.6194], ["Si", 0.8326, 0.6663, 0.6167], ["Si", 0.8323, 0.1619, 0.6145], ["C", 0.1695, 0.6666, 0.6031], ["C", 0.3338, 0.0002, 0.6036], ["C", 0.1683, 0.166, 0.6034], ["C", 0.3356, 0.4964, 0.6038], ["C", 0.4987, 0.8298, 0.6021], ["C", 0.5028, 0.3286, 0.6058], ["C", 0.6678, 0.6669, 0.6025], ["C", 0.8322, 0.9968, 0.6013], ["C", 0.6681, 0.1662, 0.6022], ["C", 0.8382, 0.5014, 0.604], ["C", 1.0, 0.8326, 0.6041], ["C", 0.0008, 0.3326, 0.6029], ["Si", 0.1671, 0.6669, 0.5607], ["Si", 0.3333, 0.0004, 0.5609], ["Si", 0.1674, 0.1668, 0.5608], ["Si", 0.3338, 0.4992, 0.5608], ["Si", 0.4994, 0.8324, 0.5603], ["Si", 0.5001, 0.3313, 0.5615], ["Si", 0.6668, 0.6672, 0.5602], ["Si", 0.8327, 0.999, 0.5598], ["Si", 0.6667, 0.1669, 0.5602], ["Si", 0.8344, 0.5002, 0.5609], ["Si", 0.9996, 0.833, 0.5609], ["Si", 0.0001, 0.3333, 0.5603], ["C", 0.1667, 0.5, 0.5463], ["C", 0.3333, 0.8333, 0.5463], ["C", 0.1667, 1.0, 0.5463], ["C", 0.3333, 0.3333, 0.5463], ["C", 0.5, 0.6667, 0.5463], ["C", 0.5, 0.1667, 0.5463], ["C", 0.6667, 0.5, 0.5463], ["C", 0.8333, 0.8333, 0.5463], ["C", 0.6667, 1.0, 0.5463], ["C", 0.8333, 0.3333, 0.5463], ["C", 0.0, 0.6667, 0.5463], ["C", 0.0, 0.1667, 0.5463], ["Si", 0.1667, 0.5, 0.5037], ["Si", 0.3333, 0.8333, 0.5037], ["Si", 0.1667, 1.0, 0.5037], ["Si", 0.3333, 0.3333, 0.5037], ["Si", 0.5, 0.6667, 0.5037], ["Si", 0.5, 0.1667, 0.5037], ["Si", 0.6667, 0.5, 0.5037], ["Si", 0.8333, 0.8333, 0.5037], ["Si", 0.6667, 1.0, 0.5037], ["Si", 0.8333, 0.3333, 0.5037], ["Si", 0.0, 0.6667, 0.5037], ["Si", 0.0, 0.1667, 0.5037], ["C", 0.1667, 0.6667, 0.4895], ["C", 0.3333, 0.0, 0.4895], ["C", 0.1667, 0.1667, 0.4895], ["C", 0.3333, 0.5, 0.4895], ["C", 0.5, 0.8333, 0.4895], ["C", 0.5, 0.3333, 0.4895], ["C", 0.6667, 0.6667, 0.4895], ["C", 0.8333, 0.0, 0.4895], ["C", 0.6667, 0.1667, 0.4895], ["C", 0.8333, 0.5, 0.4895], ["C", 0.0, 0.8333, 0.4895], ["C", 0.0, 0.3333, 0.4895], ["Si", 0.1667, 0.6667, 0.447], ["Si", 0.3333, 0.0, 0.447], ["Si", 0.1667, 0.1667, 0.447], ["Si", 0.3333, 0.5, 0.447], ["Si", 0.5, 0.8333, 0.447], ["Si", 0.5, 0.3333, 0.447], ["Si", 0.6667, 0.6667, 0.447], ["Si", 0.8333, 0.0, 0.447], ["Si", 0.6667, 0.1667, 0.447], ["Si", 0.8333, 0.5, 0.447], ["Si", 0.0, 0.8333, 0.447], ["Si", 0.0, 0.3333, 0.447], ["C", 1.0, 0.5, 0.4329], ["C", 0.1667, 0.8333, 0.4329], ["C", 0.0, 0.0, 0.4329], ["C", 0.1667, 0.3333, 0.4329], ["C", 0.3333, 0.6667, 0.4329], ["C", 0.3333, 0.1667, 0.4329], ["C", 0.5, 0.5, 0.4329], ["C", 0.6667, 0.8333, 0.4329], ["C", 0.5, 1.0, 0.4329], ["C", 0.6667, 0.3333, 0.4329], ["C", 0.8333, 0.6667, 0.4329], ["C", 0.8333, 0.1667, 0.4329], ["Si", 1.0, 0.5, 0.3903], ["Si", 0.1667, 0.8333, 0.3903], ["Si", 0.0, 0.0, 0.3903], ["Si", 0.1667, 0.3333, 0.3903], ["Si", 0.3333, 0.6667, 0.3903], ["Si", 0.3333, 0.1667, 0.3903], ["Si", 0.5, 0.5, 0.3903], ["Si", 0.6667, 0.8333, 0.3903], ["Si", 0.5, 1.0, 0.3903], ["Si", 0.6667, 0.3333, 0.3903], ["Si", 0.8333, 0.6667, 0.3903], ["Si", 0.8333, 0.1667, 0.3903], ["C", 0.1667, 0.6667, 0.3761], ["C", 0.3333, 0.0, 0.3761], ["C", 0.1667, 0.1667, 0.3761], ["C", 0.3333, 0.5, 0.3761], ["C", 0.5, 0.8333, 0.3761], ["C", 0.5, 0.3333, 0.3761], ["C", 0.6667, 0.6667, 0.3761], ["C", 0.8333, 0.0, 0.3761], ["C", 0.6667, 0.1667, 0.3761], ["C", 0.8333, 0.5, 0.3761], ["C", 0.0, 0.8333, 0.3761], ["C", 0.0, 0.3333, 0.3761], ["H", 0.1667, 0.6667, 0.352], ["H", 0.3333, 0.0, 0.352], ["H", 0.1667, 0.1667, 0.352], ["H", 0.3333, 0.5, 0.352], ["H", 0.5, 0.8333, 0.352], ["H", 0.5, 0.3333, 0.352], ["H", 0.6667, 0.6667, 0.352], ["H", 0.8333, 0.0, 0.352], ["H", 0.6667, 0.1667, 0.352], ["H", 0.8333, 0.5, 0.352], ["H", 0.0, 0.8333, 0.352], ["H", 0.0, 0.3333, 0.352], ["Si", 0.0012, 0.5047, 0.9997], ["Si", 0.1703, 0.8374, 0.9994], ["Si", 0.9992, 0.9998, 0.0009], ["Si", 0.1597, 0.331, 0.0004], ["Si", 0.3313, 0.668, 0.0035], ["Si", 0.3296, 0.1662, 0.999], ["Si", 0.4924, 0.4958, 0.0004], ["Si", 0.6631, 0.8309, 0.0007], ["Si", 0.5034, 0.0041, 0.9985], ["Si", 0.6679, 0.3405, 0.9985], ["Si", 0.8303, 0.667, 0.999], ["Si", 0.8315, 0.1694, 0.9998], ["C", 0.1661, 0.6701, 0.0149], ["C", 0.3352, 0.0028, 0.0131], ["C", 0.1652, 0.1671, 0.0143], ["C", 0.3286, 0.4984, 0.0147], ["C", 0.4992, 0.8363, 0.0148], ["C", 0.4972, 0.3324, 0.0131], ["C", 0.6627, 0.6638, 0.0142], ["C", 0.8312, 0.0008, 0.0133], ["C", 0.6668, 0.1714, 0.0131], ["C", 0.8342, 0.5029, 0.0138], ["C", 0.0, 0.8331, 0.0132], ["C", 0.9963, 0.335, 0.0141], ["Si", 0.1661, 0.6675, 0.0571], ["Si", 0.3338, 0.0005, 0.0562], ["Si", 0.1667, 0.1667, 0.0567], ["Si", 0.3325, 0.4992, 0.0571], ["Si", 0.5, 0.8344, 0.057], ["Si", 0.4996, 0.3331, 0.0562], ["Si", 0.6658, 0.6656, 0.0566], ["Si", 0.8328, 0.0002, 0.0565], ["Si", 0.6668, 0.1679, 0.0561], ["Si", 0.8335, 0.5002, 0.0563], ["Si", 0.0002, 0.8327, 0.0563], ["Si", 0.9987, 0.3335, 0.0566], ["C", 0.1667, 0.5, 0.0708], ["C", 0.3333, 0.8333, 0.0708], ["C", 0.1667, 1.0, 0.0708], ["C", 0.3333, 0.3333, 0.0708], ["C", 0.5, 0.6667, 0.0708], ["C", 0.5, 0.1667, 0.0708], ["C", 0.6667, 0.5, 0.0708], ["C", 0.8333, 0.8333, 0.0708], ["C", 0.6667, 1.0, 0.0708], ["C", 0.8333, 0.3333, 0.0708], ["C", 0.0, 0.6667, 0.0708], ["C", 0.0, 0.1667, 0.0708], ["Si", 0.1667, 0.5, 0.1134], ["Si", 0.3333, 0.8333, 0.1134], ["Si", 0.1667, 1.0, 0.1134], ["Si", 0.3333, 0.3333, 0.1134], ["Si", 0.5, 0.6667, 0.1134], ["Si", 0.5, 0.1667, 0.1134], ["Si", 0.6667, 0.5, 0.1134], ["Si", 0.8333, 0.8333, 0.1134], ["Si", 0.6667, 1.0, 0.1134], ["Si", 0.8333, 0.3333, 0.1134], ["Si", 0.0, 0.6667, 0.1134], ["Si", 0.0, 0.1667, 0.1134], ["C", 0.1667, 0.6667, 0.1276], ["C", 0.3333, 0.0, 0.1276], ["C", 0.1667, 0.1667, 0.1276], ["C", 0.3333, 0.5, 0.1276], ["C", 0.5, 0.8333, 0.1276], ["C", 0.5, 0.3333, 0.1276], ["C", 0.6667, 0.6667, 0.1276], ["C", 0.8333, 0.0, 0.1276], ["C", 0.6667, 0.1667, 0.1276], ["C", 0.8333, 0.5, 0.1276], ["C", 0.0, 0.8333, 0.1276], ["C", 0.0, 0.3333, 0.1276], ["Si", 0.1667, 0.6667, 0.1701], ["Si", 0.3333, 0.0, 0.1701], ["Si", 0.1667, 0.1667, 0.1701], ["Si", 0.3333, 0.5, 0.1701], ["Si", 0.5, 0.8333, 0.1701], ["Si", 0.5, 0.3333, 0.1701], ["Si", 0.6667, 0.6667, 0.1701], ["Si", 0.8333, 0.0, 0.1701], ["Si", 0.6667, 0.1667, 0.1701], ["Si", 0.8333, 0.5, 0.1701], ["Si", 0.0, 0.8333, 0.1701], ["Si", 0.0, 0.3333, 0.1701], ["C", 1.0, 0.5, 0.1841], ["C", 0.1667, 0.8333, 0.1841], ["C", 0.0, 0.0, 0.1841], ["C", 0.1667, 0.3333, 0.1841], ["C", 0.3333, 0.6667, 0.1841], ["C", 0.3333, 0.1667, 0.1841], ["C", 0.5, 0.5, 0.1841], ["C", 0.6667, 0.8333, 0.1841], ["C", 0.5, 1.0, 0.1841], ["C", 0.6667, 0.3333, 0.1841], ["C", 0.8333, 0.6667, 0.1841], ["C", 0.8333, 0.1667, 0.1841], ["Si", 1.0, 0.5, 0.2268], ["Si", 0.1667, 0.8333, 0.2268], ["Si", 0.0, 0.0, 0.2268], ["Si", 0.1667, 0.3333, 0.2268], ["Si", 0.3333, 0.6667, 0.2268], ["Si", 0.3333, 0.1667, 0.2268], ["Si", 0.5, 0.5, 0.2268], ["Si", 0.6667, 0.8333, 0.2268], ["Si", 0.5, 1.0, 0.2268], ["Si", 0.6667, 0.3333, 0.2268], ["Si", 0.8333, 0.6667, 0.2268], ["Si", 0.8333, 0.1667, 0.2268], ["C", 0.1667, 0.6667, 0.241], ["C", 0.3333, 0.0, 0.241], ["C", 0.1667, 0.1667, 0.241], ["C", 0.3333, 0.5, 0.241], ["C", 0.5, 0.8333, 0.241], ["C", 0.5, 0.3333, 0.241], ["C", 0.6667, 0.6667, 0.241], ["C", 0.8333, 0.0, 0.241], ["C", 0.6667, 0.1667, 0.241], ["C", 0.8333, 0.5, 0.241], ["C", 0.0, 0.8333, 0.241], ["C", 0.0, 0.3333, 0.241], ["H", 0.1667, 0.6667, 0.2651], ["H", 0.3333, 0.0, 0.2651], ["H", 0.1667, 0.1667, 0.2651], ["H", 0.3333, 0.5, 0.2651], ["H", 0.5, 0.8333, 0.2651], ["H", 0.5, 0.3333, 0.2651], ["H", 0.6667, 0.6667, 0.2651], ["H", 0.8333, 0.0, 0.2651], ["H", 0.6667, 0.1667, 0.2651], ["H", 0.8333, 0.5, 0.2651], ["H", 0.0, 0.8333, 0.2651], ["H", 0.0, 0.3333, 0.2651], ["Al", 0.8132, 0.153, 0.7222], ["O", 0.44, 0.2815, 0.7117], ["B", 0.2642, 0.8134, 0.8899], ["O", 0.6977, 0.7542, 0.7973], ["B", 0.4999, 0.0374, 0.7168], ["O", 0.1039, 0.6069, 0.8236], ["O", 0.2046, 0.4013, 0.8098], ["O", 0.687, 0.9809, 0.9083], ["O", 0.4821, 0.6665, 0.9126], ["O", 0.3499, 0.9527, 0.9056], ["O", 0.0933, 0.9522, 0.9197], ["O", 0.9926, 0.0178, 0.6527], ["Al", 0.8681, 0.1009, 0.8314], ["O", 0.4013, 0.1977, 0.9091], ["O", 0.5168, 0.545, 0.7466], ["Al", 0.2769, 0.0279, 0.9323], ["Al", 0.3697, 0.5701, 0.7303], ["Al", 0.6804, 0.1449, 0.7773], ["O", 0.1494, 0.3265, 0.655], ["Al", 0.9392, 0.7299, 0.8871], ["O", 0.1716, 0.8362, 0.6537], ["O", 0.2279, 0.2779, 0.7675], ["O", 0.1263, 0.7874, 0.8765], ["O", 0.8091, 0.794, 0.8951], ["O", 0.7044, 0.4443, 0.753], ["Al", 0.5957, 0.7693, 0.829], ["O", 0.0244, 0.4981, 0.6555], ["Al", 0.7381, 0.5156, 0.9385], ["O", 0.24, 0.5047, 0.7616], ["O", 0.6735, 0.3631, 0.9621], ["O", 0.7954, 0.0624, 0.7604], ["O", 0.9047, 0.7171, 0.8474], ["Al", 0.6225, 0.6523, 0.8934], ["Al", 0.8697, 0.3908, 0.678], ["O", 0.9831, 0.3441, 0.9075], ["O", 0.7198, 0.5205, 0.8042], ["Al", 0.086, 0.7506, 0.8345], ["O", 0.0156, 0.0602, 0.7532], ["O", 0.0258, 0.5261, 0.9631], ["O", 0.2252, 0.6095, 0.7134], ["Al", 0.9703, 0.9694, 0.7162], ["O", 0.6639, 0.8432, 0.6534], ["O", 0.2378, 0.6904, 0.9098], ["O", 0.3074, 0.1484, 0.6582], ["Al", 0.9991, 0.2478, 0.9389], ["O", 0.2273, 0.4999, 0.8647], ["O", 0.0382, 0.8527, 0.7035], ["Al", 0.8329, 0.7033, 0.8102], ["O", 0.2276, 0.0531, 0.767], ["O", 0.5916, 0.4937, 0.9136], ["O", 0.3699, 0.9881, 0.7045], ["Al", 0.6817, 0.2478, 0.8331], ["O", 0.1399, 0.3195, 0.9642], ["Al", 0.3644, 0.6537, 0.8836], ["O", 0.641, 0.8125, 0.9645], ["O", 0.8689, 0.5549, 0.9085], ["Al", 0.9907, 0.1606, 0.6744], ["O", 0.3265, 0.6461, 0.6536], ["Al", 0.8702, 0.6809, 0.7083], ["Al", 0.8357, 0.374, 0.8958], ["Al", 0.4457, 0.87, 0.7664], ["O", 0.965, 0.0818, 0.9193], ["O", 0.9479, 0.0635, 0.8017], ["O", 0.3173, 0.448, 0.6989], ["O", 0.5358, 0.65, 0.86], ["Al", 0.4228, 0.9175, 0.832], ["O", 0.4676, 0.4942, 0.9626], ["Al", 0.1849, 0.8898, 0.7834], ["O", 0.8198, 0.6628, 0.9626], ["O", 0.525, 0.1006, 0.8521], ["O", 0.9692, 0.5287, 0.7576], ["O", 0.7154, 0.3421, 0.6556], ["Al", 0.1488, 0.6049, 0.749], ["O", 0.6289, 0.2752, 0.7949], ["Al", 0.4006, 0.3496, 0.9253], ["B", 0.1661, 0.1333, 0.7638], ["B", 0.2211, 0.3909, 0.7806], ["O", 0.3204, 0.1611, 0.9618], ["O", 0.8646, 0.499, 0.7097], ["O", 0.7364, 0.9319, 0.848], ["B", 0.6832, 0.4157, 0.7846], ["O", 0.8492, 0.0259, 0.7017], ["O", 0.828, 0.1476, 0.6519], ["Al", 0.6632, 0.9946, 0.6687], ["O", 0.5174, 0.998, 0.6517], ["Al", 0.6503, 0.7265, 0.7565], ["O", 0.2531, 0.7863, 0.7642], ["O", 0.3632, 0.8085, 0.867], ["Al", 0.5686, 0.4362, 0.7267], ["O", 0.8036, 0.6523, 0.6548], ["O", 0.6763, 0.5689, 0.6982], ["O", 0.1245, 0.1403, 0.7007], ["Al", 0.2071, 0.5115, 0.6777], ["O", 0.5349, 0.5074, 0.6537], ["O", 0.5385, 0.976, 0.7986], ["Al", 0.4997, 0.1268, 0.891], ["O", 0.246, 0.3389, 0.9086], ["O", 0.9446, 0.2939, 0.6977], ["Al", 0.6688, 0.0803, 0.9365], ["Al", 0.1807, 0.6728, 0.9472], ["O", 0.3301, 0.6659, 0.9654], ["O", 0.2578, 0.9048, 0.8203], ["Al", 0.1169, 0.3285, 0.8826], ["Al", 0.8249, 0.983, 0.8877], ["O", 0.0081, 0.7867, 0.7961], ["B", 0.6657, 0.5736, 0.6674], ["O", 0.4146, 0.7266, 0.8183], ["O", 0.0002, 0.9973, 0.9646], ["O", 0.671, 0.2176, 0.9113], ["B", 0.9129, 0.0606, 0.7731], ["O", 0.7873, 0.1886, 0.8138], ["O", 0.8147, 0.7818, 0.735], ["O", 0.7916, 0.2811, 0.7456], ["O", 0.1948, 0.8381, 0.9617], ["O", 0.52, 0.0435, 0.7483], ["Al", 0.3027, 0.2738, 0.6898], ["Al", 0.4861, 0.6663, 0.9507], ["B", 0.8462, 0.4358, 0.7414], ["O", 0.634, 0.0676, 0.7032], ["O", 0.5222, 0.0141, 0.9619], ["O", 0.8318, 0.1739, 0.9612], ["O", 0.9723, 0.1618, 0.8646], ["Al", 0.2355, 0.5635, 0.8266], ["Al", 0.224, 0.9628, 0.6816], ["O", 0.5056, 0.7647, 0.7471], ["B", 0.0182, 0.0045, 0.9345], ["O", 0.784, 0.3692, 0.8596]]}, "definitions": "The barrier for holes is the channel's valence edge less the insulator's, and that for electrons is the insulator's conduction edge less the channel's. By our own rule, the glass's valence edge passes over one filled level for every 20 anions, which in oxides usually puts it 0.2 to 0.7 eV under the highest, and with nitrogen can put it further. Its conduction edge passes over up to as many empty levels that are spread over fewer than ten atoms.", "run_times": ["r²SCAN and HSE06 on the channel's crystal (8 atoms): 8 s on 16 vCPUs (Intel Xeon).", "melt, quench and vibrations of the glass with PET-MAD, 6 runs (125 atoms): 2,218 to 2,417 s each on 4 vCPUs (AMD EPYC).", "r²SCAN relaxation of the glass in the DFT code, 6 runs (125 atoms): 104 to 280 s each on 16 vCPUs (AMD EPYC).", "levels of the glass in the DFT code, once with HSE06 and twice with dielectric-dependent PBE0, 6 runs (125 atoms): 142 to 406 s each on 16 vCPUs (AMD EPYC, Intel Xeon).", "melt and quench of the insulator on the channel with PET-MAD, 10 runs (295 atoms): 812 to 2,198 s each on 16 vCPUs (AMD EPYC, Intel Xeon).", "r²SCAN relaxation of the stack in the DFT code, 10 runs (391 atoms): 185 to 352 s each on 16 vCPUs (AMD EPYC, Intel Xeon)."]}